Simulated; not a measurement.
{"property": "formation energy and charge levels of a defect in a 2D semiconductor or insulator", "host": "monolayer antimonene (buckled honeycomb)", "formula": "Sb", "defect": "F on a site of Sb", "symbol": "F_Sb", "series": ["Atoms on a site of Sb, in monolayer antimonene, with what is put in changing", "Monolayers with F on the site of an atom, with the host changing"], "method": "Plane-wave PAW DFT in our DFT code, on a free-standing monolayer that repeats only in its plane, with no symmetry and no vibrations. r²SCAN+rVV10 made 86 rough relaxations in a cell of 24 sites at one k-point, from different sites, remade bonds, random moves and net spins, and from the lowest neutral shapes among 120 relaxations in the learned potential PET-MAD and in another. r²SCAN+rVV10 relaxed the lowest few at each charge in the main cell of 72 sites at Γ, and HSE06, which has no dispersion here, relaxed the lowest few of those, and each charge's shape at the next. r²SCAN+rVV10 also tried HSE06's lowest. rev-vdW-DF2 relaxed only r²SCAN+rVV10's lowest, or failing that HSE06's. Each of these three functionals has its own lattice, which is held. Forces were brought under 0.025 eV/Å. The charges from −2 to +2 were tried. The screened hybrid is a single point on HSE06's structure. It is r²SCAN with a share of exact exchange that follows the sheet's calculated screening, from 7% at short range to 100% at long range. Spin–orbit coupling is only in the values that name it, which are single points with any moment along the normal. Each listed charge's lowest state in the main cell was tested by our DFT code's search for lower electronic states. A charged cell is corrected to a lone defect by our own form of the dielectric-slab correction (after Komsa and others, Phys. Rev. X 4, 031044), with r²SCAN+rVV10's static polarisabilities and the far atoms' potentials. The large cell has 162 sites.", "lab_check_and_known_error": "This kind missed its lab check for levels, sites and ionisation energies, and passed it for the type of doping. The levels were measured by tunnelling in Mo and W dichalcogenides on substrates, while these sheets are free, and are themselves uncertain by 0.1 to 0.35 eV. With spin–orbit shifts added, HSE06's one-electron levels missed 21 measured depths by 0.30 eV on average (14% of the gap, against a mark of 10%), mostly by being shallower, and ordered 87% of clearly different pairs rightly. Its charge transition levels missed 12 by 0.29 eV (15%), the screened hybrid's by 0.27 (14%), and both ordered only 55% rightly. HSE06 had the measured type of doping in 24 of 26 cases, and the site, shape or spin in 10 of 14, some of them measured on thicker crystals, and two hosts' ionisation energies missed by 3% on average. Before doubtful measurements were set aside those were 25 of 29, 10 of 15 and, for three hosts, 6%. No formation energy was checked against a measurement. In r²SCAN+rVV10, and mostly in Mo and W dichalcogenides, a cell about twice as large moved formation energies and levels by 0.02 eV on average (under 1% of the mean energy or gap), though a shallow carrier's can move by 0.2. In that functional VASP repeated 49 formation energies to 0.02 eV on average (0.7% of their mean size), and 99 levels to under 0.01 eV (0.3% of the gap). In 59 cases from across this kind, a search with three times the starts found an HSE06 state that was over 0.1 eV lower (4% of a typical gap) at 10 of 195 charges, by up to 0.85 eV, though at none in a Mo or W dichalcogenide.", "definitions": "A defect counts as named while its guests stay near their sites and no other atom leaves its own by most of a bond. Other defects of the same atoms, such as swaps, weren't searched in full. Charge transition levels are thermodynamic, between the lowest shapes and spins found at each charge, and include the weakly screened energy of charging a sheet in vacuum. Of the band gaps, only the screened hybrid's and G₀W₀'s have that energy too, so a level just beyond another method's edge (a negative depth) can be inside a free sheet's gap. The screened hybrid's depths can be a few tenths of an eV too large, as its gap is mostly wider than G₀W₀'s and lacks spin–orbit coupling. A substrate or a dielectric would narrow the gap, and make donors and acceptors shallower. A carrier spreads over the cell if its mean weight on the outer half of the atoms is over 60% of that on all. A charge that is only such a carrier isn't counted, and a method that doesn't hold a charge has no value for its levels. A defect that is positive at mid-gap acts as a donor, and one that is negative as an acceptor, while a neutral one may still be a deep trap. There two charges are given where a level lies within 0.1 eV, and a neutral defect's spread carrier counts as given up. The screening length is 2π times the in-plane polarisability. One-electron levels are Kohn–Sham eigenvalues above that method's valence band, aligned by the far atoms with no charge correction. They're among the ten bands on either side of the last filled one, less those that spread over the cell. Without spin or spin–orbit coupling each holds two electrons. HSE06's solid reservoirs have r²SCAN+rVV10's cells, which are scaled to its own minimum unless they hold layers, chains or molecules. In a limit that is rich in one of the host's elements, the monolayer sets the other's, and no further compound is considered. A method in which the monolayer is unstable against its elements has no such limits. Heights count from the bent sheet, and nearest atoms are in Å from the defect's middle, with z along the normal. Moments are Hirshfeld's. A small v is a vacancy.", "notes": ["In HSE06 and r²SCAN+rVV10 neutral F_Sb is metastable, since the same atoms are lower as another defect, which is described at the end. No barrier between them was calculated, and no other neutral value is of that form.", "In r²SCAN+rVV10 the level to the charge +2 lies well inside the valence band, and isn't listed.", "In HSE06 the level to the charge -2 lies well inside the conduction band, and isn't listed."], "host_values": {"lattice_constants_Å": {"HSE06": [4.08], "r²SCAN+rVV10": [4.071], "rev-vdW-DF2": [4.098]}, "bonds_in_HSE06_Å": {"Sb–Sb": [2.85]}, "band_gap_eV": {"HSE06": 1.8, "screened hybrid": 2.53, "r²SCAN+rVV10": 1.5, "rev-vdW-DF2": 1.22, "r²SCAN+rVV10 with spin–orbit coupling": 1.23, "G₀W₀ from r²SCAN, on HSE06's structure": 2.48}, "valence_band_from_the_vacuum_eV": {"HSE06": -5.24, "screened hybrid": -5.63, "r²SCAN+rVV10": -5.07, "rev-vdW-DF2": -4.96, "r²SCAN+rVV10 with spin–orbit coupling": -4.8}, "static_screening_length_in_r²SCAN+rVV10_Å": 31.1}, "formation_energy_when_neutral_eV": {"caution": "Some of these results are doubtful; see the notes after them.", "from F₂ gas and solid Sb (R-3m)": {"HSE06": -1.49, "r²SCAN+rVV10": -1.81, "rev-vdW-DF2": -1.89, "r²SCAN+rVV10 in the large cell": -1.73}, "with Sb from the monolayer itself": {"HSE06": -1.43, "r²SCAN+rVV10": -1.62, "rev-vdW-DF2": -1.69}, "notes_on_the_results": {"caution": ["The defect overlaps its images, so this value depends on the cell's size. In r²SCAN+rVV10 it moves by +0.20 eV from Γ to the zone's boundary. At the charge 0 the same atoms were 0.1 eV lower as another defect, in HSE06, which isn't counted."]}}, "charge_with_the_Fermi_level_at_mid_gap": {"HSE06": "0", "screened hybrid": "0", "r²SCAN+rVV10": "0", "rev-vdW-DF2": "0"}, "charges_stable_within_the_gap": {"HSE06": [0, -1], "screened hybrid": [0, -1]}, "charge_transition_levels": [{"transition": "(+1/0)", "caution": "Some of these results are doubtful; see the notes after them.", "from_the_vacuum_eV": {"HSE06": -5.57, "screened hybrid": -5.63, "r²SCAN+rVV10": -5.57, "r²SCAN+rVV10 with spin–orbit coupling": -5.47}, "above_the_valence_band_eV": {"HSE06": -0.33, "screened hybrid": 0.0, "r²SCAN+rVV10": -0.5, "r²SCAN+rVV10 with spin–orbit coupling": -0.67}, "below_the_conduction_band_eV": {"HSE06": 2.13, "screened hybrid": 2.53, "r²SCAN+rVV10": 2.0, "r²SCAN+rVV10 with spin–orbit coupling": 1.9}, "notes_on_the_results": {"caution": ["At the charge +1 the carrier is lower when spread over the cell in HSE06 and r²SCAN+rVV10, where a higher state that holds it is counted. At the charge 0 the same atoms were 0.1 eV lower as another defect, in HSE06, which isn't counted."]}}, {"transition": "(0/-1)", "caution": "Some of these results are doubtful; see the notes after them.", "from_the_vacuum_eV": {"HSE06": -3.72, "screened hybrid": -3.78, "r²SCAN+rVV10": -3.74, "rev-vdW-DF2": -3.71, "r²SCAN+rVV10 with spin–orbit coupling": -3.72, "r²SCAN+rVV10 in the large cell": -3.77}, "above_the_valence_band_eV": {"HSE06": 1.53, "screened hybrid": 1.85, "r²SCAN+rVV10": 1.33, "rev-vdW-DF2": 1.24, "r²SCAN+rVV10 with spin–orbit coupling": 1.08, "r²SCAN+rVV10 in the large cell": 1.31}, "below_the_conduction_band_eV": {"HSE06": 0.28, "screened hybrid": 0.68, "r²SCAN+rVV10": 0.17, "rev-vdW-DF2": -0.02, "r²SCAN+rVV10 with spin–orbit coupling": 0.15, "r²SCAN+rVV10 in the large cell": 0.2}, "notes_on_the_results": {"caution": ["At the charge 0 the same atoms were 0.1 eV lower as another defect, in HSE06, which isn't counted."]}}], "agreement_of_the_methods": "HSE06, r²SCAN+rVV10 and rev-vdW-DF2 agree on the sign of the formation energy from the elements, and span 0.40 eV, or 21% of the largest. HSE06, screened hybrid, r²SCAN+rVV10 and rev-vdW-DF2 agree on its charge at mid-gap. From the vacuum, the 3 functionals' (+1/0) levels span 0.06 eV, or 3% of HSE06's gap. From the vacuum, the 4 functionals' (0/-1) levels span 0.07 eV, or 4% of HSE06's gap.", "states": [{"charge": 1, "method": "HSE06", "net_spin_μB": 1, "structure": "One F lies 0.94 Å inwards and 0.73 Å sideways from a site of Sb, with 1 Sb at 1.97 Å. From it, that site's other neighbours are 2 Sb at 3.23 and 3.32 Å. Of the host's atoms, these have drawn together: Sb–Sb from 4.08 to 3.11 Å. The sheet bends by 0.3 Å across the cell.", "largest_moments_μB": ["Sb 0.62", "Sb 0.06", "Sb 0.06"], "Bader_charges_e": ["F -0.78"], "one_electron_levels_in_the_gap_eV": {"HSE06": ["0.66: up, empty, 98% on Sb", "0.61: down, empty, 96% on Sb", "1.29: down, empty, 96% on Sb"], "r²SCAN+rVV10 with spin–orbit coupling": ["0.14: empty", "0.27: empty", "0.71: empty"]}, "charge_correction_eV": 0.57, "nearest_atoms": ["F 0.00 0.00 -0.06", "Sb 1.50 -0.99 -0.87", "Sb -3.01 -0.95 -0.74", "Sb -1.00 3.12 -0.62", "Sb 3.41 0.25 0.82", "Sb 1.36 -3.30 0.80", "Sb -2.70 -3.25 0.87", "Sb 1.29 3.79 0.93", "Sb -4.78 0.19 1.13", "Sb -2.84 3.71 1.40", "Sb 3.27 2.61 -0.80"], "next_states_found": [{"higher_by_eV": {"HSE06": 0.08}, "net_spin_μB": 1, "structure": "One F lies 0.76 Å inwards and 0.80 Å sideways from a site of Sb, with 2 Sb at 2.21 Å. From it, that site's other neighbours are 1 Sb at 3.46 Å. The sheet bends by 0.2 Å across the cell."}]}, {"charge": 0, "method": "HSE06", "net_spin_μB": 0, "structure": "One F lies 0.56 Å outwards and 1.07 Å sideways from a site of Sb, with 1 Sb at 1.95 Å. From it, that site's other neighbours are 2 Sb at 3.66 Å. Of the host's atoms, these have drawn together: Sb–Sb from 4.08 to 3.11 Å. The sheet bends by 0.3 Å across the cell.", "Bader_charges_e": ["F -0.77"], "one_electron_levels_in_the_gap_eV": {"HSE06": ["1.52: empty, 99% on Sb"], "r²SCAN+rVV10 with spin–orbit coupling": ["0.94 (×2): empty"]}, "nearest_atoms": ["F 0.00 0.00 1.62", "Sb -0.01 1.21 0.09", "Sb -1.57 -2.29 -0.76", "Sb 1.54 -2.30 -0.76", "Sb 2.13 2.68 1.23", "Sb -2.15 2.68 1.26", "Sb 3.62 -1.12 0.95", "Sb -3.65 -1.13 0.97", "Sb -1.95 -4.66 0.77", "Sb 1.92 -4.66 0.77"], "next_states_found": [{"higher_by_eV": {"HSE06": 0.02}, "net_spin_μB": 0, "structure": "One F lies 2.26 Å inwards and 1.16 Å sideways from a site of Sb, with 1 Sb at 1.96 Å. From it, that site's other neighbours are 2 Sb at 3.08 Å. Of the host's atoms, these have drawn together: Sb–Sb from 4.08 to 3.07 Å. The sheet bends by 0.5 Å across the cell."}]}, {"charge": -1, "method": "HSE06", "net_spin_μB": 1, "structure": "One F lies 0.70 Å outwards and 0.98 Å sideways from a site of Sb, with 1 Sb at 1.95 Å. From it, that site's other neighbours are 2 Sb at 3.76 Å. The sheet bends by 0.3 Å across the cell.", "largest_moments_μB": ["Sb 0.37", "Sb 0.37"], "Bader_charges_e": ["F -0.77"], "one_electron_levels_in_the_gap_eV": {"HSE06": ["0.26: up, filled, 98% on Sb", "0.81: up, filled, 99% on Sb", "0.68: down, filled, 97% on Sb", "1.61: down, empty, 98% on Sb"], "r²SCAN+rVV10 with spin–orbit coupling": ["0.05: filled", "0.30: filled", "0.54: filled", "1.05: empty"]}, "charge_correction_eV": 0.62, "nearest_atoms": ["F 0.00 0.00 1.77", "Sb 0.00 0.94 0.06", "Sb 1.92 -2.07 -0.71", "Sb -1.91 -2.07 -0.72", "Sb -2.10 2.59 1.20", "Sb 2.11 2.58 1.20", "Sb -3.94 -1.03 0.97", "Sb 3.96 -1.03 0.97", "Sb -1.99 -4.43 0.84", "Sb 2.00 -4.43 0.84"]}], "lowest_neutral_shapes_of_the_search": [{"method": "r²SCAN+rVV10, roughly, in the small cell", "above_the_lowest_eV": 0.0, "net_spin_μB": 0, "structure": "One F lies 0.53 Å outwards and 0.99 Å sideways from a site of Sb, with 1 Sb at 1.96 Å. From it, that site's other neighbours are 2 Sb at 3.55 and 3.61 Å. Of the host's atoms, these have drawn together: Sb–Sb from 4.07 to 3.18 Å. The sheet bends by 0.2 Å across the cell."}, {"method": "r²SCAN+rVV10, roughly, in the small cell", "above_the_lowest_eV": 1.08, "net_spin_μB": 0, "structure": "One Sb lies 0.19 Å beyond the sheet's outer plane of atoms, in a hollow, with 4 Sb at 2.85, 2.88, 3.05 and 3.18 Å. One Sb lies 0.64 Å beyond the sheet's outer plane of atoms, in a hollow, with 3 Sb at 2.83, 2.85 and 2.94 Å. One Sb lies 1.56 Å inwards and 0.68 Å sideways from a site of Sb, with 3 Sb at 2.83, 2.92 and 3.18 Å. One F lies 1.05 Å inwards and 0.44 Å sideways from a site of Sb, with 1 Sb at 2.01 Å. From it, that site's other neighbours are 1 Sb at 2.97 Å. A site of Sb is empty, and around it Sb–Sb is 4.44 Å, against 4.07 Å in the perfect sheet. A site of Sb is empty. The sheet bends by 0.4 Å across the cell."}], "the_same_neutral_atoms_as_another_defect": {"lower_by_eV": {"HSE06": 0.08, "r²SCAN+rVV10": 0.07}, "method": "HSE06", "net_spin_μB": 0, "structure": "One F lies 1.52 Å beyond the sheet's outer plane of atoms, leaning from its nearest atom, with 1 Sb at 1.96 Å. A site of Sb is empty, and around it Sb–Sb is 3.11 and 4.04 (×2) Å, against 4.08 Å in the perfect sheet. Of the host's atoms, these have drawn together: Sb–Sb from 4.08 to 3.11 Å. The sheet bends by 0.3 Å across the cell."}, "run_times": ["r²SCAN+rVV10 single point in our DFT code (24 atoms): 11 s on 4 vCPUs (AMD EPYC).", "r²SCAN+rVV10 rough relaxations of the search, up to eight in turn, in our DFT code, 20 runs (24 atoms): 39 to 763 s each on 4 vCPUs (AMD EPYC 9755).", "relaxations with a learned potential, and not DFT (24 atoms): 4 s on one shared H100.", "relaxations with the learned potential PET-MAD, and not DFT (24 atoms): 68 s on 16 vCPUs (Intel Xeon).", "r²SCAN+rVV10 single point in our DFT code, 6 runs (72 atoms): 57 to 189 s each on 16 vCPUs (AMD EPYC, AMD EPYC 9755, Intel Xeon, Intel Xeon 6975P-C).", "r²SCAN+rVV10 relaxation in our DFT code, 17 runs (72 atoms): 218 to 1,318 s each on 16 vCPUs (AMD EPYC 9755, Intel Xeon 6975P-C, Intel Xeon Platinum 8488C).", "HSE06 single point in our DFT code (72 atoms): 11 s on one H200.", "HSE06 relaxation in our DFT code, 15 runs (72 atoms): 16 to 35 s each on one H100.", "r²SCAN+rVV10 search for a lower electronic state in our DFT code, 7 runs (72 atoms): 245 to 777 s each on 16 vCPUs (AMD EPYC 9755, Intel Xeon 6975P-C, Intel Xeon Platinum 8488C).", "HSE06 search for a lower electronic state in our DFT code, 7 runs (72 atoms): 39 to 51 s each on one H100.", "screened hybrid single point in our DFT code (72 atoms): 38 s on one H200.", "screened hybrid single point with a search for a lower electronic state in our DFT code, 4 runs (72 atoms): 65 to 129 s each on one H100.", "rev-vdW-DF2 single point in our DFT code (72 atoms): 94 s on 16 vCPUs (Intel Xeon).", "rev-vdW-DF2 relaxation with a search for a lower electronic state in our DFT code, 4 runs (72 atoms): 150 to 1,265 s each on 16 vCPUs (AMD EPYC 9755, Intel Xeon 6975P-C, Intel Xeon Platinum 8488C).", "r²SCAN+rVV10 spin–orbit single point in our DFT code (72 atoms): 11 s on one H200.", "r²SCAN+rVV10 spin–orbit single point with a search for a lower electronic state in our DFT code, 4 runs (72 atoms): 13 to 43 s each on one H100.", "r²SCAN+rVV10 single point in our DFT code (162 atoms): 15 s on one H100.", "r²SCAN+rVV10 relaxation in our DFT code, 4 runs (162 atoms): 25 to 180 s each on one H100."]}